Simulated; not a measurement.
{"material": "amorphous SiO₂/largely crystalline HfO₂ with an oxide layer of 75% Ti and 25% Be", "family": "dipole layers between amorphous silica and largely crystalline hafnia", "design": {"dopant": "Ti", "codopant": "Be", "share": 25}, "added_cations_1e14_per_cm2": {"Be": 1.81, "Ti": 5.44}, "method": "Learned potentials made this structure. NEP89 quenched the two films, and PET-MAD relaxed them, and then, with every mass set to 25 u, melted the middle of the stack at 5000 K, held it at 3200 K for 4.5 ps, cooled it to 1400 K in 9 ps and then to 100 K, and relaxed it. r²SCAN at 500 eV (PAW, Γ point, dipole correction) then relaxed it for up to 12 steps, towards 0.12 eV/Å. Atoms tagged 0 stayed where the potentials put them, and those tagged 2 moved as one body. The undoped stacks' and crystalline oxides' values were calculated beforehand in the DFT code, with the same PAW files. A threshold shift is the vacuum step of a blank, which is the same stack with a layer of HfO₂, less this stack's.", "check_against_measurements": "This method missed its check: for six elements, differences between mean shifts were 0.32 V off, where 0.25 was allowed and predicting no change gives 0.44. That supports a large change's direction, and not its size. The other quantities are unchecked. No measured shift was compared for Be. Measured with Ti alone, in other stacks: about +0.25 V for 1 nm of its oxide (Maeng et al., Applied Physics Letters 96, 082905, 2010).", "limits": "There is no silicon channel, gate metal or fixed charge, and the layer was put at the interface by hand. The potentials have no explicit long-range electrostatics. PET-MAD's energies favour large dipoles more than r²SCAN's do, so it probably exaggerates differences between layers. The slab's free faces can set its gap. The melt's height is fixed by an assumed volume for each oxide, which the added thickness mostly repeats.", "note": "This is one small glass. Its step scatters from glass to glass by 0.6 to 1.2 V, depending on the layer, so only the mean of many is a prediction. A state's shares are as the DFT code divides it among the atoms, and another division would give other shares.", "zero_of_the_shifts": "The blank only adds HfO₂ to HfO₂, which should shift nothing, yet its vacuum step lies 0.26 ± 0.05 V from that of the stack with no layer, for an unknown cause. So the zero of these shifts is unsure by about that much, and those from the blank were mostly more negative than the measured ones. This layer's mean shift is negative from the blank and positive from the stack with no layer, so the calculation doesn't show which way it moves a threshold.", "threshold_shift_of_all_cells_V": {"mean": -0.066, "standard_error": 0.066, "cells": 126, "mean_from_the_stack_with_no_layer": 0.199}, "r2SCAN": {"vacuum_step_hafnia_less_silica_eV": -3.364, "slab_gap_eV": 0.243, "highest_filled_state_shares": {"Si": 0.07, "O": 0.93, "Hf": 0.0, "Ti": 0.0, "Be": 0.0}, "lowest_empty_state_shares": {"Si": 0.01, "O": 0.19, "Hf": 0.02, "Ti": 0.78, "Be": 0.0}, "threshold_shift_V": 2.743, "largest_force_left_eV_per_angstrom": 0.079, "dopants": {"Be": {"effective_coordination_number": 3.19, "oxygen_bond_angstrom": 1.59, "share_of_its_oxygens_on_Si": 0.86, "share_of_its_oxygens_on_Hf": 0.29}, "Ti": {"effective_coordination_number": 4.52, "oxygen_bond_angstrom": 1.882, "share_of_its_oxygens_on_Si": 0.42, "share_of_its_oxygens_on_Hf": 0.5}}, "Si_O_Si_bridges": 38, "oxygens_on_one_Si": 20, "O_O_bonds": 0}, "structure_from_the_learned_potentials": {"cell_angstrom": [10.5, 10.5, 29.0], "elements": "Si O O Si Si O O O O Si O O O Si O Si O Si O O O O Si O Si Si Si Si O O Si O O O Si Si Si Si O O O O Si O O O Si O O O O O O O O Si O O O O O O O O O Si O Si O Si O Si O O O Hf O O Hf O Hf Hf Hf O O Hf Hf O Hf O O O Hf O Hf O O O O O Hf Hf O O Hf O Hf O O O O O O Hf Hf O O Hf O O O O O Hf O Hf O O O Hf O Hf O O O Hf Hf O O Hf O O O O Ti O Ti O O O Ti O Be O Ti Ti O Ti O O O O O O O Be", "tags": "0111101011101010110111000111001100110100100001010011111111011110001000012122112121212112222112111121222122111121111221221211222222122112121121211111111111111111111111", "positions_angstrom": [[6.169, 8.598, 8.607], [0.417, 0.356, 11.723], [9.481, 3.143, 9.852], [9.578, 10.264, 11.058], [0.178, 5.439, 15.581], [3.147, 6.063, 6.848], [1.088, 7.12, 11.564], [7.966, 6.501, 6.105], [5.565, 7.939, 9.978], [7.844, 8.908, 12.995], [7.089, 5.833, 17.908], [3.481, 0.656, 8.268], [10.382, 6.192, 14.176], [1.668, 5.991, 7.538], [5.482, 5.859, 11.882], [1.436, 3.488, 6.239], [1.718, 1.901, 13.823], [1.72, 0.741, 12.648], [7.749, 8.847, 8.799], [4.088, 8.262, 17.842], [5.066, 1.162, 10.286], [0.752, 4.803, 10.454], [9.06, 3.06, 6.585], [9.16, 4.525, 7.229], [2.323, 1.757, 8.456], [10.002, 4.057, 11.08], [9.073, 6.155, 13.222], [1.725, 6.078, 10.525], [2.502, 4.258, 5.226], [5.231, 5.897, 5.448], [9.292, 8.402, 8.667], [7.618, 9.596, 14.455], [0.892, 1.212, 8.977], [1.892, 6.64, 9.018], [5.409, 7.459, 11.505], [0.505, 10.144, 17.131], [6.396, 6.218, 6.592], [4.206, 4.843, 11.973], [6.425, 4.864, 7.529], [9.197, 1.808, 7.618], [9.115, 7.768, 12.695], [5.918, 7.503, 7.448], [6.14, 3.351, 6.952], [2.119, 2.193, 6.903], [5.834, 2.175, 8.022], [2.983, 2.751, 9.584], [3.899, 4.96, 5.876], [3.934, 7.902, 12.008], [10.445, 3.09, 5.644], [4.702, 3.563, 6.203], [1.991, 9.802, 13.323], [2.932, 1.224, 11.711], [3.148, 5.49, 10.971], [8.971, 2.877, 16.905], [6.746, 4.053, 15.791], [3.89, 2.148, 10.809], [7.742, 6.16, 14.126], [8.992, 0.642, 9.891], [7.493, 2.953, 6.07], [8.806, 3.552, 14.363], [6.563, 8.168, 12.403], [3.193, 7.678, 15.009], [2.257, 2.757, 16.661], [9.209, 6.753, 8.436], [0.376, 6.528, 6.618], [5.028, 0.92, 8.686], [10.248, 9.2, 7.757], [9.854, 1.72, 9.101], [5.696, 10.062, 8.186], [9.309, 6.097, 6.988], [1.32, 4.409, 7.599], [8.001, 2.968, 15.634], [7.32, 10.037, 21.956], [9.009, 3.405, 20.07], [2.066, 2.301, 23.722], [5.57, 3.673, 22.246], [9.215, 6.227, 19.37], [0.161, 8.821, 18.078], [3.822, 6.256, 23.349], [2.125, 8.552, 20.136], [2.07, 3.671, 22.249], [5.674, 0.594, 14.801], [9.069, 8.923, 22.249], [0.745, 0.873, 18.185], [5.573, 5.111, 23.773], [7.279, 1.966, 19.682], [0.438, 7.469, 19.631], [7.319, 7.511, 21.765], [0.322, 6.258, 23.349], [0.317, 7.51, 21.765], [9.07, 7.552, 23.722], [5.681, 6.804, 15.816], [5.409, 9.904, 18.465], [5.572, 10.361, 23.772], [2.286, 4.556, 17.821], [0.881, 4.05, 14.982], [2.112, 3.014, 20.02], [7.052, 3.48, 18.388], [2.067, 7.551, 23.724], [9.187, 5.514, 16.357], [2.069, 8.922, 22.25], [7.322, 6.258, 23.348], [3.815, 7.51, 21.766], [0.358, 3.912, 18.37], [0.32, 1.008, 23.347], [0.32, 10.036, 21.959], [0.227, 2.268, 19.559], [4.024, 5.826, 18.102], [3.586, 0.593, 18.452], [5.614, 6.046, 19.973], [0.316, 2.259, 21.763], [10.397, 3.0, 12.219], [1.909, 6.099, 19.384], [8.873, 4.501, 18.212], [7.337, 7.187, 19.609], [9.07, 10.361, 23.772], [3.814, 2.259, 21.763], [3.092, 0.996, 16.548], [0.322, 4.787, 21.959], [2.071, 10.36, 23.773], [9.742, 1.0, 14.295], [5.567, 2.303, 23.718], [4.964, 10.402, 16.437], [3.746, 7.271, 19.621], [2.073, 5.11, 23.774], [3.82, 1.009, 23.347], [9.067, 2.303, 23.718], [3.82, 4.786, 21.959], [5.568, 7.552, 23.721], [9.07, 3.673, 22.247], [5.457, 8.615, 20.092], [7.321, 1.009, 23.345], [3.819, 10.035, 21.959], [9.06, 0.905, 19.727], [4.191, 1.976, 15.013], [5.57, 8.923, 22.248], [3.96, 2.128, 19.719], [7.316, 2.262, 21.762], [4.164, 3.434, 18.213], [8.684, 9.872, 18.452], [9.071, 5.111, 23.772], [8.986, 8.642, 20.105], [7.321, 4.788, 21.957], [7.099, 0.584, 18.113], [5.583, 4.658, 18.711], [9.108, 5.234, 11.883], [4.01, 6.888, 16.384], [9.815, 8.741, 10.39], [3.495, 4.509, 13.41], [5.55, 3.42, 20.218], [2.854, 3.596, 14.845], [4.753, 9.869, 13.635], [8.677, 0.24, 15.118], [7.426, 1.473, 15.314], [10.364, 2.593, 13.962], [3.39, 8.716, 13.506], [1.189, 5.964, 16.721], [7.204, 5.793, 15.829], [9.457, 10.271, 16.543], [7.158, 8.572, 18.162], [1.741, 10.116, 16.135], [5.557, 0.847, 19.995], [4.668, 3.36, 11.521], [3.372, 4.94, 15.946], [8.365, 10.129, 12.098], [10.295, 7.802, 11.52]]}, "structure_after_r2SCAN": {"cell_angstrom": [10.5, 10.5, 29.0], "elements": "Si O O Si Si O O O O Si O O O Si O Si O Si O O O O Si O Si Si Si Si O O Si O O O Si Si Si Si O O O O Si O O O Si O O O O O O O O Si O O O O O O O O O Si O Si O Si O Si O O O Hf O O Hf O Hf Hf Hf O O Hf Hf O Hf O O O Hf O Hf O O O O O Hf Hf O O Hf O Hf O O O O O O Hf Hf O O Hf O O O O O Hf O Hf O O O Hf O Hf O O O Hf Hf O O Hf O O O O Ti O Ti O O O Ti O Be O Ti Ti O Ti O O O O O O O Be", "tags": "0111101011101010110111000111001100110100100001010011111111011110001000012122112121212112222112111121222122111121111221221211222222122112121121211111111111111111111111", "positions_angstrom": [[6.169, 8.598, 8.607], [0.456, 0.221, 11.805], [9.464, 3.117, 9.893], [9.6, 10.195, 11.088], [0.14, 5.192, 15.688], [3.147, 6.063, 6.848], [1.074, 7.065, 11.584], [7.966, 6.501, 6.105], [5.566, 7.911, 9.984], [7.874, 8.785, 13.02], [7.037, 5.434, 18.067], [3.481, 0.656, 8.268], [10.368, 6.039, 14.333], [1.668, 5.991, 7.538], [5.458, 5.783, 11.903], [1.436, 3.488, 6.239], [1.753, 1.751, 13.872], [1.786, 0.601, 12.672], [7.749, 8.847, 8.799], [3.988, 7.886, 17.971], [5.073, 1.129, 10.287], [0.733, 4.763, 10.478], [9.06, 3.06, 6.585], [9.16, 4.525, 7.229], [2.323, 1.757, 8.456], [10.025, 3.976, 11.137], [9.089, 6.036, 13.33], [1.708, 6.042, 10.521], [2.502, 4.258, 5.226], [5.231, 5.897, 5.448], [9.302, 8.406, 8.658], [7.644, 9.39, 14.513], [0.892, 1.212, 8.977], [1.892, 6.64, 9.018], [5.429, 7.382, 11.493], [0.438, 9.769, 17.246], [6.396, 6.218, 6.592], [4.182, 4.763, 12.009], [6.425, 4.864, 7.529], [9.197, 1.808, 7.618], [9.137, 7.636, 12.784], [5.918, 7.503, 7.448], [6.14, 3.351, 6.952], [2.119, 2.193, 6.903], [5.834, 2.175, 8.022], [2.975, 2.725, 9.615], [3.899, 4.96, 5.876], [3.956, 7.826, 12.027], [10.445, 3.09, 5.644], [4.702, 3.563, 6.203], [2.103, 9.697, 13.401], [2.964, 1.149, 11.736], [3.1, 5.426, 11.05], [8.944, 2.583, 16.993], [6.763, 3.795, 15.867], [3.889, 2.095, 10.814], [7.762, 5.984, 14.256], [9.04, 0.646, 9.969], [7.493, 2.953, 6.07], [8.824, 3.324, 14.448], [6.612, 8.043, 12.392], [3.267, 7.424, 15.07], [2.194, 2.431, 16.72], [9.209, 6.753, 8.436], [0.376, 6.528, 6.618], [5.028, 0.92, 8.686], [10.284, 9.242, 7.852], [9.854, 1.72, 9.101], [5.696, 10.062, 8.186], [9.309, 6.097, 6.988], [1.32, 4.409, 7.599], [8.013, 2.709, 15.695], [7.211, 9.512, 22.098], [8.898, 2.97, 20.191], [1.958, 1.777, 23.863], [5.462, 3.148, 22.388], [9.142, 5.809, 19.528], [0.087, 8.434, 18.188], [3.713, 5.732, 23.491], [2.027, 8.113, 20.286], [1.961, 3.147, 22.39], [5.682, 0.326, 14.955], [8.96, 8.399, 22.39], [0.664, 0.479, 18.326], [5.464, 4.587, 23.914], [7.17, 1.536, 19.795], [0.35, 7.041, 19.742], [7.21, 6.987, 21.906], [0.213, 5.734, 23.491], [0.208, 6.986, 21.906], [8.961, 7.028, 23.864], [5.669, 6.509, 16.016], [5.308, 9.499, 18.566], [5.463, 9.837, 23.913], [2.208, 4.205, 17.872], [0.861, 3.828, 15.06], [2.003, 2.524, 20.219], [6.956, 3.061, 18.501], [1.958, 7.027, 23.866], [9.164, 5.221, 16.504], [1.96, 8.398, 22.392], [7.213, 5.733, 23.49], [3.706, 6.986, 21.907], [0.304, 3.527, 18.527], [0.211, 0.484, 23.488], [0.211, 9.511, 22.1], [0.135, 1.859, 19.683], [3.952, 5.449, 18.217], [3.49, 0.23, 18.518], [5.528, 5.599, 20.115], [0.207, 1.735, 21.904], [10.446, 2.896, 12.262], [1.828, 5.686, 19.501], [8.797, 4.103, 18.343], [7.254, 6.77, 19.726], [8.961, 9.837, 23.914], [3.705, 1.735, 21.905], [3.031, 0.678, 16.609], [0.213, 4.263, 22.101], [1.962, 9.836, 23.914], [9.79, 0.788, 14.428], [5.458, 1.778, 23.859], [4.917, 10.071, 16.543], [3.657, 6.852, 19.738], [1.964, 4.585, 23.915], [3.712, 0.484, 23.489], [8.958, 1.778, 23.86], [3.712, 4.262, 22.1], [5.459, 7.028, 23.862], [8.962, 3.149, 22.388], [5.356, 8.169, 20.218], [7.212, 0.485, 23.487], [3.71, 9.511, 22.1], [8.962, 0.486, 19.842], [4.183, 1.7, 15.124], [5.461, 8.399, 22.39], [3.845, 1.698, 19.841], [7.207, 1.738, 21.903], [4.047, 3.054, 18.368], [8.61, 9.468, 18.561], [8.962, 4.587, 23.914], [8.893, 8.212, 20.23], [7.212, 4.264, 22.098], [7.012, 0.175, 18.231], [5.494, 4.248, 18.84], [9.133, 5.109, 12.005], [3.957, 6.558, 16.467], [9.772, 8.67, 10.446], [3.513, 4.334, 13.474], [5.454, 2.958, 20.347], [2.863, 3.328, 14.85], [4.828, 9.644, 13.724], [8.694, 0.007, 15.203], [7.437, 1.221, 15.398], [10.37, 2.387, 13.998], [3.441, 8.528, 13.577], [1.158, 5.676, 16.848], [7.207, 5.534, 15.935], [9.396, 9.927, 16.65], [7.078, 8.168, 18.293], [1.68, 9.775, 16.253], [5.443, 0.402, 20.104], [4.664, 3.301, 11.534], [3.336, 4.642, 16.03], [8.411, 10.033, 12.171], [10.265, 7.714, 11.543]]}, "run_times": ["melt and quench of 2 cells with the learned potential PET-MAD, 64 runs (166 atoms): 2,324 to 5,666 s each on 4 vCPUs (AMD EPYC, Intel Xeon).", "r²SCAN relaxation, 128 runs (166 atoms): 115 to 806 s each on 16 vCPUs (AMD EPYC, Intel Xeon).", "HSE06 single point, 4 runs (166 atoms): 637 to 804 s each on 16 vCPUs (AMD EPYC, Intel Xeon)."]}